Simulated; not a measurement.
{"formula": "Li2Ta4O11", "space_group": "R-3c", "property": "relaxed structure and formation energy", "method": {"name": "r²SCAN", "program": "dft", "known_error": "On oxides and halides in our tests, it missed measured formation enthalpies by 0.07 eV per atom and volumes by 1% on average. Its competing phases and elements may have used any of our builds. Put on one zero, their energies agreed within 0.13 meV per atom in nine of ten, but about one magnetic run in fifty ended in another state."}, "notes": ["A learned potential took the relaxation's first steps, and DFT finished it. No distortion of lower symmetry was looked for, except any that an order of spins or orbitals brings, so the crystal may be unstable against one.", "The values with spin–orbit coupling rest on a further run, with no atom moved. All the others leave it out.", "The hull is built from a list of measured and predicted phases of these elements, in the same method. Most of those were relaxed by a learned potential and then loosely by DFT, which in a few left the potential's cell as it was.", "In our tests the cohesive energies of 22 transition metals missed by 0.4 eV per atom on average, and a compound carries its elements' errors in proportion.", "A label such as Ta1 counts that element's sites, in the structure's order.", "The formation energy is relative to bcc Li, bcc Ta and O₂ molecules.", "Our list of phases has no other structure of this formula, so none was compared.", "The relaxed crystal is itself among the listed phases, one from the Materials Project.", "In a wide-gap oxide of Ti, V, Nb, Ta, Mo or W, the gap in r²SCAN is typically 0 to 15% below the measured edge of absorption, by our tests.", "With spin–orbit coupling a gap in r²SCAN is usually too narrow, so it needn't be nearer the real one than the gap without."], "values": {"formation_energy_eV_per_atom": -2.981, "energy_above_hull_meV_per_atom": 31, "cohesive_energy_eV_per_atom": 6.88, "band_gap_eV": 3.97, "gap_is_direct": false, "least_direct_gap_eV": 4.13, "density_g_per_cm3": 7.43, "volume_Å3_per_atom": 12.01, "magnetic_order": "none", "formation_energy_with_spin_orbit_eV_per_atom": -2.977, "band_gap_with_spin_orbit_eV": 3.85, "least_direct_gap_with_spin_orbit_eV": 4.07, "dimensions_of_bonding": 3, "is_polar": false, "nearest_neighbours_Å": {"Ta–O": 1.96, "Li–O": 1.99}, "neighbours": {"Li": "4 O (1 at 1.99 and 3 at 2.16 Å) [LiO₄, all to one side, with angles of 78 and 116°]", "Ta1": "6 O at 1.99 Å [TaO₆ octahedron]", "Ta2": "7 O (6 at 1.96 to 2.03 and 1 at 2.47 Å) [TaO₇ pentagonal bipyramid]", "O1": "1 Li at 1.99 Å and 3 Ta at 2.03 Å", "O2": "3 Ta (2 at 1.97 and 1 at 2.47 Å, the nearest two 156° apart)", "O3": "2 Ta at 1.96 and 1.99 Å and 1 Li at 2.16 Å"}, "shortest_distances_of_other_pairs_Å": {"Li–Ta": 3.09, "Ta–Ta": 3.46, "Li–Li": 3.85}, "lowest_mixture_of_other_formulas": [{"formula": "LiTa3O8", "space_group": "C2/c", "share_of_atoms": 0.706, "formation_energy_eV_per_atom": -3.04, "structure_is_from": "the Materials Project"}, {"formula": "LiTaO3", "space_group": "R3c", "share_of_atoms": 0.294, "formation_energy_eV_per_atom": -2.946, "structure_is_from": "the Materials Project"}], "energy_above_that_mixture_meV_per_atom": 31}, "structure": {"cell": {"a": 6.219, "c": 36.579}, "sites": [["Li", "12c", 0, 0, 0.1476], ["Ta", "6b", 0, 0, 0], ["Ta", "18e", 0.3586, 0, 0.25], ["O", "12c", 0, 0, 0.0933], ["O", "18e", 0.756, 0, 0.25], ["O", "36f", 0.0575, 0.2872, 0.531]], "relaxed_in": "r²SCAN", "before_relaxation": {"source": "a calculated one from the Materials Project", "space_group": "R-3c", "cell": {"a": 6.271, "c": 36.993}, "sites": [["Li", "12c", 0, 0, 0.1489], ["Ta", "6b", 0, 0, 0], ["Ta", "18e", 0.358, 0, 0.25], ["O", "12c", 0, 0, 0.0939], ["O", "18e", 0.7523, 0, 0.25], ["O", "36f", 0.0474, 0.2823, 0.5306]]}}, "notes_on_the_results": {"notes": ["Through its 4 O, Li shares edges with 3 Ta, and corners with 3 Ta. Through its 6 O, Ta1 shares corners with 6 Li and 6 Ta (Ta–O–Ta 135°). Through its 7 O, Ta2 shares edges with 2 Li and 4 Ta, and corners with 4 Ta.", "No moments survive from a start with parallel spins.", "The band gap is indirect, from Γ to the zone-boundary point k = (0, 0.5, 1). The least direct gap lies at the zone-boundary point k = (0, 0.5, 1). Here k is in the reciprocal axes of the conventional cell."]}, "run_times": {"relaxation_and_ground_state": ["The learned potential PET-MAD, first guess at the structure, which DFT may not use (34 atoms): 15 s on 4 vCPUs (AMD EPYC).", "r²SCAN single point, 2 runs (34 atoms): 11 s (25 k-points) and 49 s (32 k-points, spin-polarised) on 4 vCPUs.", "r²SCAN single point (34 atoms, 100 k-points): 8 s on 16 vCPUs (AMD EPYC).", "r²SCAN relaxation (34 atoms, 32 k-points, 6 steps): 9 s on 16 vCPUs (AMD EPYC).", "r²SCAN single point with band energies, 3 runs (34 atoms, 32 k-points): from 8 s (bands at 11 k-points) to 11 s (bands at 39 k-points) on 16 vCPUs (AMD EPYC), summing to 28 s.", "r²SCAN+SOC single point with band energies, 2 runs (34 atoms, 25 k-points): 17 s (bands at 9 k-points) and 18 s (with a search for the band edges over many further k-points) on 16 vCPUs (AMD EPYC).", "Together these used 26 vCPU-minutes."]}}